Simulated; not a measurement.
{"formula": "Cu(IO3)2", "space_group": "P2_1/m", "property": "electronic permittivity and Born charges", "method": {"name": "HSE06 perturbation theory, with the ions held, on the structure from r²SCAN+rVV10, in its magnetic order", "program": "dft", "known_error": "In our tests of HSE06 on 15 magnetic insulators, beside four in which it gave no value or didn't finish, the electronic permittivity was typically 6% from the measured one, and no crystal's mean error was much over 10%, except in two compounds of Eu, whose values were 20 and 51% too high, but no tested crystal was made of layers or chains."}, "notes": ["The indices and the reflectance, at normal incidence, hold well below the gap and above the vibrations, and the polarisability is by Clausius and Mossotti's relation. A single permittivity is a mean over directions, and the single index and the reflectance follow from the mean electronic permittivity. The principal indices are listed lowest first, and the birefringence is their spread.", "Tensors have x along a and y in the plane of a and b, and a Born tensor is that of the atom at its site's listed position, with a row for each direction of the field. An element's sites are numbered in the structure's order.", "The structure's stability wasn't tested in HSE06.", "The values leave out spin–orbit coupling.", "The remaining notes are on the crystal's structure and ground state.", "Without a U, the gap in r²SCAN+rVV10 of a compound with moments on an open d shell can be several times too narrow.", "r²SCAN+rVV10 can choose the wrong magnetic order, or give one to a crystal that really has none."], "caution": "Some of these results are doubtful; see the notes after them.", "values": {"electronic_permittivity": 4.21, "refractive_index": 2.05, "principal_refractive_indices": [1.948, 2.013, 2.185], "birefringence": 0.237, "reflectance_below_the_gap": 0.119, "electronic_polarisability_Å3_per_formula_unit": 15.6, "electronic_permittivity_tensor": [[4.01, 0, -0.09], [0, 4.77, 0], [-0.09, 0, 3.83]], "born_charges_e": [{"site": "Cu", "mean": 2.23, "tensor": [[2.21, -0.42, 0.3], [0.32, 2.01, 0.22], [-0.12, -0.39, 2.46]]}, {"site": "I1", "mean": 4.36, "tensor": [[3.45, 0, -1.39], [0, 5.66, 0], [-0.72, 0, 3.98]]}, {"site": "I2", "mean": 4.43, "tensor": [[4.97, 0, 1.04], [0, 5.6, 0], [0.31, 0, 2.73]]}, {"site": "O1", "mean": -1.63, "tensor": [[-0.83, 0, 0.51], [0, -1.66, 0], [-0.01, 0, -2.42]]}, {"site": "O2", "mean": -1.46, "tensor": [[-2.0, 0, 0.95], [0, -1.17, 0], [0.43, 0, -1.22]]}, {"site": "O3", "mean": -1.99, "tensor": [[-2.17, -1.2, -0.62], [-1.47, -2.46, -0.43], [-0.15, 0.12, -1.33]]}, {"site": "O4", "mean": -1.98, "tensor": [[-1.73, 0.76, -0.08], [1.37, -2.77, -0.04], [0.2, -0.38, -1.44]]}]}, "measured": ["Measured on Cu(IO3)2 (α, P21): refractive index 1.94 (single crystal, at 589 nm, middle principal value).", "Measured on Cu(IO3)2 (α, P21): refractive index 2 (single crystal, at 589 nm, greatest principal value)."], "structure": {"cell": {"a": 4.943, "b": 6.276, "c": 8.157, "beta": 91.91}, "sites": [["Cu", "2a", 0, 0, 0], ["I", "2e", 0.0271, 0.25, 0.6563], ["I", "2e", 0.4645, 0.25, 0.2639], ["O", "2e", 0.1378, 0.25, 0.8804], ["O", "2e", 0.6995, 0.25, 0.1023], ["O", "4f", 0.2393, 0.0309, 0.1913], ["O", "4f", 0.2478, 0.0349, 0.5956]], "relaxed_in": "r²SCAN+rVV10", "starting_structure": "a calculated one from the Materials Project"}, "ground_state": {"method": "r²SCAN+rVV10", "program": "dft", "energy_above_hull_meV_per_atom": 0, "magnetic_order": "ferromagnetic", "kind_of_order_is_decided_in_this_method": false}, "notes_on_the_results": {"notes": ["Light that passes straight through the layers has indices of 2.002 and 2.185, which differ by 0.183.", "Where the gap without exact exchange is narrow or closed, as it is here, HSE06's electronic permittivity can be far off.", "The remaining notes are on the crystal's structure and ground state.", "The magnetic order is undecided, since the lowest states are too close to rank with confidence.", "The gap depends on the order: in r²SCAN+rVV10 and on the same k-points, another state, with opposed spins and no net moment, has a gap that is 0.11 eV wider."]}, "run_times": {"this_property": ["HSE06 single point (18 atoms, 36 k-points, spin-polarised): 73 s on 16 vCPUs (Intel Xeon).", "HSE06 DFPT permittivity and Born charges with their ground state (18 atoms, 36 k-points, further k-points of its own for the field's response, spin-polarised): 9.6 min on 32 vCPUs (Intel Xeon).", "Together these used 5.5 vCPU-hours."]}}